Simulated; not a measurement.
{"material": "amorphous SiO₂/largely crystalline HfO₂ with an oxide layer of 50% Rb and 50% Sr, at 10.9×10¹⁴ cations/cm²", "family": "thinner and thicker dipole layers between amorphous silica and largely crystalline hafnia", "design": {"dopant": "Rb", "codopant": "Sr", "share": 50, "cations": 12}, "added_cations_1e14_per_cm2": {"Rb": 5.44, "Sr": 5.44}, "method": "Learned potentials made this structure. NEP89 quenched the two films, and PET-MAD relaxed them, and then, with every mass set to 25 u, melted the middle of the stack at 5000 K, held it at 3200 K for 4.5 ps, cooled it to 1400 K in 9 ps and then to 100 K, and relaxed it. r²SCAN at 500 eV (PAW, Γ point, dipole correction) then relaxed it for up to 12 steps, towards 0.12 eV/Å. Atoms tagged 0 stayed where the potentials put them, and those tagged 2 moved as one body. The undoped stacks' and crystalline oxides' values were calculated beforehand in the DFT code, with the same PAW files. A threshold shift is the vacuum step of a blank, which is the same stack with a layer of HfO₂, less this stack's. The blank's layer has as many cations as this one. What HSE06 adds to the blank is taken from a blank with eight. No cell was tested for whether bonds still join the silica to the hafnia.", "check_against_measurements": "At this dose the method failed its check. With La, Al and Y, mean shifts from the blank were 0.37 V off, where predicting no shift gives 0.29, though the three came out in the measured order. From the stack with no layer, which wasn't the check's zero, they were 0.20 V off. The measured values were interpolated or scaled from other doses, and the other elements and quantities are unchecked at this one. No measured shift was compared for Rb. Measured with Sr alone, in other stacks: the most negative of five caps of unknown dose (Kirsch et al., Applied Physics Letters, 2008), whose shifts were 0.25 to 0.6 V in size (Sivasubramani et al., VLSI Symposium 2007).", "limits": "There is no silicon channel, gate metal or fixed charge, and the layer was put at the interface by hand. The potentials have no explicit long-range electrostatics. PET-MAD's energies favour large dipoles more than r²SCAN's do, so it probably exaggerates differences between layers. The slab's free faces can set its gap. The melt's height is fixed by an assumed volume for each oxide, which the added thickness mostly repeats.", "note": "This is one small glass. Its step scatters from glass to glass by 0.6 to 1.2 V, depending on the layer, so only the mean of many is a prediction. A state's shares are as the DFT code divides it among the atoms, and another division would give other shares.", "zero_of_the_shifts": "The blank only adds HfO₂ to HfO₂, which should shift nothing, yet its vacuum step lies 0.41 ± 0.05 V from that of the stack with no layer, for an unknown cause. So the zero of these shifts is unsure by about that much, and those from the blank were mostly more negative than the measured ones.", "threshold_shift_of_all_cells_V": {"mean": -2.36, "standard_error": 0.113, "cells": 120, "mean_from_the_stack_with_no_layer": -1.944}, "r2SCAN": {"vacuum_step_hafnia_less_silica_eV": 1.303, "slab_gap_eV": 2.616, "highest_filled_state_shares": {"Si": 0.0, "O": 0.95, "Hf": 0.02, "Rb": 0.01, "Sr": 0.02}, "lowest_empty_state_shares": {"Si": 0.33, "O": 0.66, "Hf": 0.0, "Rb": 0.01, "Sr": 0.0}, "threshold_shift_V": -2.926, "largest_force_left_eV_per_angstrom": 0.18, "dopants": {"Rb": {"effective_coordination_number": 6.17, "oxygen_bond_angstrom": 2.906, "share_of_its_oxygens_on_Si": 0.68, "share_of_its_oxygens_on_Hf": 0.32}, "Sr": {"effective_coordination_number": 5.73, "oxygen_bond_angstrom": 2.54, "share_of_its_oxygens_on_Si": 0.31, "share_of_its_oxygens_on_Hf": 0.73}}, "Si_O_Si_bridges": 44, "oxygens_on_one_Si": 8, "O_O_bonds": 0}, "structure_from_the_learned_potentials": {"cell_angstrom": [10.5, 10.5, 31.0], "elements": "Si Si O O O O Si Si O Si Si Si O O Si O O O O O Si Si Si O Si Si O O Si Si O Si O O O O O Si Si O O O O O O O O O O O Si O Si O O O Si O O O Si O O O O O O O O Si Si O O O O O Hf Hf Hf O O O Hf O O O O O Hf O Hf O Hf O O O O Hf O O Hf O Hf Hf Hf O O Hf Hf O Hf O O O O O Hf O O O O O Hf Hf Hf O Hf O Hf O O O O O O Hf O O O O O Hf O Hf Rb Rb O Sr Sr O Rb O O O Sr O O Rb O O Sr Rb Rb Sr Sr", "tags": "111011101000100000101010100111110001000011100110010010100101111001100101112111111212122221212121122212221112112222121112212121122211112222221121111111111111111111111", "positions_angstrom": [[0.229, 0.932, 11.138], [8.207, 0.999, 9.403], [1.715, 5.644, 9.688], [2.651, 1.291, 7.425], [7.961, 7.732, 13.026], [0.692, 0.951, 15.281], [4.311, 9.52, 12.819], [8.625, 1.405, 6.315], [6.025, 6.52, 11.884], [2.862, 2.906, 7.355], [1.826, 6.92, 8.708], [10.411, 3.842, 6.265], [5.871, 9.151, 12.265], [6.499, 3.457, 7.588], [7.624, 4.631, 7.632], [4.256, 3.054, 6.434], [7.015, 5.874, 6.809], [8.949, 10.359, 5.893], [1.652, 2.582, 13.382], [7.37, 8.236, 5.767], [0.359, 1.727, 13.949], [3.783, 0.12, 7.462], [2.912, 4.616, 10.039], [3.461, 9.398, 6.431], [6.817, 7.895, 11.906], [7.291, 8.768, 8.973], [8.755, 1.414, 7.958], [8.382, 4.13, 11.853], [8.734, 6.957, 14.338], [7.512, 3.909, 10.505], [0.046, 0.585, 12.73], [5.079, 5.23, 11.695], [2.096, 7.242, 5.562], [6.136, 8.044, 8.083], [7.091, 1.838, 5.829], [0.69, 4.914, 12.427], [9.135, 4.276, 7.178], [0.604, 6.722, 6.049], [6.324, 7.329, 6.619], [3.176, 3.6, 8.814], [0.339, 2.542, 11.064], [3.809, 8.551, 13.964], [7.579, 2.326, 10.079], [7.843, 4.937, 9.196], [9.776, 2.42, 5.683], [7.505, 8.099, 10.426], [1.69, 8.295, 9.578], [1.421, 3.504, 6.848], [3.222, 7.095, 7.885], [9.576, 2.768, 13.905], [3.409, 7.758, 6.406], [8.639, 8.682, 8.014], [8.356, 3.832, 13.515], [4.869, 7.239, 5.898], [3.437, 9.297, 11.412], [10.0, 7.893, 5.784], [8.78, 8.806, 6.365], [1.534, 0.254, 10.408], [7.026, 10.352, 9.221], [4.412, 4.828, 13.05], [1.254, 3.523, 12.067], [5.975, 4.048, 10.978], [2.67, 3.573, 11.232], [5.224, 0.85, 7.238], [3.758, 9.966, 8.923], [8.523, 5.322, 14.183], [4.107, 5.608, 10.434], [0.204, 5.249, 5.428], [0.657, 6.54, 7.666], [2.604, 9.568, 10.079], [5.748, 2.313, 6.716], [9.39, 0.42, 10.346], [1.251, 5.919, 21.787], [4.081, 2.982, 18.866], [7.96, 2.484, 25.566], [6.506, 2.566, 21.912], [3.582, 4.348, 17.562], [0.357, 4.159, 21.257], [2.678, 6.471, 20.284], [4.669, 9.545, 17.679], [4.723, 1.19, 20.494], [2.71, 5.989, 25.56], [8.808, 0.638, 18.521], [10.402, 2.487, 25.509], [0.344, 0.867, 19.43], [7.962, 5.983, 25.561], [2.704, 9.488, 25.563], [10.356, 7.74, 23.552], [9.107, 7.736, 25.139], [1.062, 3.822, 19.403], [6.52, 9.484, 24.039], [2.45, 0.754, 18.088], [9.108, 0.733, 25.141], [7.159, 7.82, 19.832], [7.633, 4.231, 23.749], [2.959, 6.011, 18.351], [6.388, 9.467, 21.932], [3.854, 0.735, 25.139], [5.106, 0.734, 23.554], [7.635, 0.732, 23.753], [1.015, 2.378, 18.069], [5.107, 7.733, 23.552], [3.854, 7.737, 25.136], [3.856, 4.236, 25.14], [10.406, 0.89, 21.466], [1.21, 7.774, 19.66], [4.908, 1.628, 16.55], [1.27, 5.989, 24.033], [1.232, 9.47, 18.656], [9.271, 5.382, 20.679], [6.52, 5.983, 24.038], [7.634, 7.735, 23.751], [5.106, 4.234, 23.556], [10.358, 0.735, 23.553], [9.537, 2.371, 17.725], [10.403, 5.988, 25.506], [5.891, 7.643, 21.251], [4.098, 7.752, 20.54], [6.76, 0.87, 18.99], [2.384, 7.739, 23.744], [2.385, 0.738, 23.747], [0.795, 9.687, 21.798], [6.519, 2.481, 24.039], [4.802, 3.31, 20.715], [1.268, 9.488, 24.034], [6.636, 5.9, 21.951], [6.632, 0.716, 21.063], [10.398, 9.488, 25.508], [1.271, 2.487, 24.036], [2.709, 2.488, 25.564], [8.066, 0.192, 16.738], [8.606, 0.217, 20.693], [3.637, 4.816, 20.941], [4.38, 0.552, 13.305], [5.145, 9.484, 25.506], [9.107, 4.232, 25.136], [5.151, 2.484, 25.512], [5.153, 5.988, 25.512], [7.956, 9.484, 25.571], [2.385, 4.237, 23.749], [2.014, 3.513, 16.707], [7.745, 4.288, 21.284], [10.357, 4.233, 23.55], [4.55, 0.855, 18.352], [10.49, 6.034, 17.699], [7.398, 0.37, 13.945], [10.233, 7.444, 14.241], [4.389, 2.849, 14.386], [9.684, 7.829, 21.142], [7.034, 3.141, 14.116], [5.518, 6.624, 14.871], [1.507, 8.845, 16.873], [9.742, 9.329, 18.318], [1.22, 2.418, 21.912], [3.148, 10.179, 15.734], [5.018, 4.486, 16.297], [8.033, 7.508, 15.686], [10.012, 6.813, 11.163], [9.203, 2.848, 21.303], [6.449, 4.025, 19.813], [9.968, 9.351, 15.763], [2.099, 6.276, 14.299], [4.765, 1.58, 10.666], [6.966, 2.9, 16.761], [6.852, 8.623, 17.634]]}, "structure_after_r2SCAN": {"cell_angstrom": [10.5, 10.5, 31.0], "elements": "Si Si O O O O Si Si O Si Si Si O O Si O O O O O Si Si Si O Si Si O O Si Si O Si O O O O O Si Si O O O O O O O O O O O Si O Si O O O Si O O O Si O O O O O O O O Si Si O O O O O Hf Hf Hf O O O Hf O O O O O Hf O Hf O Hf O O O O Hf O O Hf O Hf Hf Hf O O Hf Hf O Hf O O O O O Hf O O O O O Hf Hf Hf O Hf O Hf O O O O O O Hf O O O O O Hf O Hf Rb Rb O Sr Sr O Rb O O O Sr O O Rb O O Sr Rb Rb Sr Sr", "tags": "111011101000100000101010100111110001000011100110010010100101111001100101112111111212122221212121122212221112112222121112212121122211112222221121111111111111111111111", "positions_angstrom": [[0.248, 0.921, 11.183], [8.222, 0.991, 9.418], [1.748, 5.652, 9.684], [2.651, 1.291, 7.425], [7.997, 7.746, 12.975], [0.747, 1.159, 15.37], [4.327, 9.388, 12.682], [8.625, 1.405, 6.315], [6.096, 6.485, 11.835], [2.862, 2.906, 7.355], [1.826, 6.92, 8.708], [10.411, 3.842, 6.265], [5.896, 9.14, 12.1], [6.499, 3.457, 7.588], [7.624, 4.631, 7.632], [4.256, 3.054, 6.434], [7.015, 5.874, 6.809], [8.949, 10.359, 5.893], [1.682, 2.588, 13.345], [7.37, 8.236, 5.767], [0.383, 1.795, 13.956], [3.783, 0.12, 7.462], [2.939, 4.617, 10.048], [3.461, 9.398, 6.431], [6.86, 7.874, 11.858], [7.291, 8.768, 8.973], [8.755, 1.414, 7.958], [8.456, 4.144, 11.784], [8.856, 6.946, 14.212], [7.527, 3.908, 10.497], [0.104, 0.582, 12.789], [5.11, 5.222, 11.69], [2.096, 7.242, 5.562], [6.136, 8.044, 8.083], [7.091, 1.838, 5.829], [0.77, 4.934, 12.366], [9.135, 4.276, 7.178], [0.604, 6.722, 6.049], [6.324, 7.329, 6.619], [3.176, 3.6, 8.814], [0.368, 2.522, 11.062], [3.948, 8.35, 13.808], [7.587, 2.323, 10.06], [7.843, 4.937, 9.196], [9.776, 2.42, 5.683], [7.569, 8.06, 10.382], [1.632, 8.329, 9.486], [1.421, 3.504, 6.848], [3.222, 7.095, 7.885], [9.61, 2.807, 13.848], [3.409, 7.758, 6.406], [8.639, 8.682, 8.014], [8.382, 3.849, 13.443], [4.869, 7.239, 5.898], [3.42, 9.089, 11.319], [10.0, 7.893, 5.784], [8.78, 8.806, 6.365], [1.547, 0.223, 10.456], [7.026, 10.352, 9.221], [4.403, 4.839, 13.023], [1.293, 3.524, 12.039], [5.995, 4.026, 10.972], [2.707, 3.538, 11.204], [5.224, 0.85, 7.238], [3.758, 9.966, 8.923], [8.611, 5.329, 14.089], [4.148, 5.596, 10.408], [0.204, 5.249, 5.428], [0.657, 6.54, 7.666], [2.588, 9.539, 10.053], [5.748, 2.313, 6.716], [9.408, 0.42, 10.367], [1.913, 5.705, 21.28], [4.841, 2.839, 18.308], [8.552, 2.329, 25.024], [7.032, 2.488, 21.374], [3.643, 4.304, 17.546], [0.924, 4.045, 20.676], [2.982, 6.556, 19.706], [4.848, 9.378, 17.414], [4.982, 1.232, 20.194], [3.303, 5.834, 25.018], [8.972, 0.663, 18.167], [10.994, 2.332, 24.967], [0.511, 0.922, 18.892], [8.554, 5.828, 25.019], [3.296, 9.333, 25.021], [10.948, 7.584, 23.01], [9.699, 7.581, 24.596], [1.563, 3.673, 18.772], [7.112, 9.329, 23.496], [2.691, 0.732, 17.76], [9.7, 0.578, 24.599], [7.52, 7.533, 19.396], [8.225, 4.076, 23.207], [3.046, 6.148, 17.754], [6.92, 9.227, 21.424], [4.446, 0.58, 24.597], [5.698, 0.579, 23.012], [8.227, 0.576, 23.211], [1.163, 2.229, 17.373], [5.699, 7.578, 23.01], [4.446, 7.582, 24.594], [4.449, 4.081, 24.598], [10.761, 0.892, 20.95], [1.359, 7.623, 19.252], [5.169, 1.341, 16.164], [1.863, 5.834, 23.491], [1.359, 9.459, 18.48], [9.825, 5.323, 20.198], [7.112, 5.828, 23.496], [8.226, 7.58, 23.209], [5.698, 4.079, 23.014], [10.95, 0.58, 23.011], [9.633, 2.452, 17.381], [10.995, 5.833, 24.964], [6.23, 7.454, 20.794], [4.448, 7.755, 20.093], [6.926, 0.603, 18.667], [2.976, 7.584, 23.202], [2.978, 0.583, 23.205], [1.183, 9.66, 20.867], [7.112, 2.326, 23.497], [5.335, 3.275, 20.159], [1.86, 9.333, 23.491], [7.068, 5.705, 21.421], [6.849, 0.571, 20.724], [10.99, 9.333, 24.966], [1.863, 2.332, 23.493], [3.301, 2.333, 25.022], [8.304, 0.128, 16.408], [8.862, 0.335, 20.346], [4.112, 4.786, 19.797], [4.257, 0.418, 13.149], [5.737, 9.329, 24.964], [9.7, 4.077, 24.594], [5.743, 2.329, 24.97], [5.745, 5.833, 24.97], [8.548, 9.329, 25.029], [2.977, 4.082, 23.207], [2.392, 3.392, 16.246], [8.296, 4.192, 20.738], [10.949, 4.078, 23.008], [4.766, 0.72, 18.023], [10.448, 6.016, 17.438], [7.106, 0.439, 14.069], [10.349, 7.418, 14.002], [4.241, 2.866, 14.445], [9.838, 7.808, 20.688], [7.037, 3.202, 13.984], [5.644, 6.566, 14.898], [1.624, 8.864, 16.655], [9.866, 9.292, 18.128], [1.734, 2.3, 21.365], [3.38, 9.971, 15.556], [5.016, 4.469, 16.195], [8.248, 7.467, 15.595], [10.138, 6.918, 11.228], [9.754, 2.812, 20.82], [7.059, 3.894, 19.233], [10.152, 9.328, 15.516], [2.204, 6.169, 14.45], [4.79, 1.56, 10.724], [6.926, 3.051, 16.73], [7.098, 8.628, 17.39]]}, "run_times": ["melt and quench of 2 cells with the learned potential PET-MAD, 64 runs (165 atoms): 2,137 to 5,387 s each on 4 vCPUs (AMD EPYC, Intel Xeon).", "r²SCAN relaxation, 121 runs (165 atoms): 129 to 1,321 s each on 16 vCPUs (AMD EPYC, Intel Xeon).", "HSE06 single point, 4 runs (165 atoms): 450 to 978 s each on 16 vCPUs (AMD EPYC, Intel Xeon)."]}